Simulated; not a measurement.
{"formula": "CaLaBiTe", "space_group": "R3m", "property": "Seebeck coefficient against doping and temperature", "of": {"carriers": "electrons"}, "method": {"name": "Boltzmann equation at a constant relaxation time, on HSE06's bands with spin–orbit coupling, as our own script fitted them to its levels and r²SCAN's", "program": "The DFT code and BoltzTraP2 26.3.1", "known_error": "In our tests on five undoped semimetals at 300 K, it had the wrong sign in two, and missed the measured coefficients by 8 to 79 μV/K, while it gave another, Fe₂VAl, a false gap of about 1 eV. In later tests with the DFT code on ScAs and WSi₂, whose bands overlap by over 1 eV, it had the right signs, and missed their small coefficients by up to 7 μV/K. In our tests on 16 doped crystals with gaps under 1 eV in r²SCAN, it missed 66 measured coefficients by 20 μV/K in the median, and nine in ten by under 70."}, "notes": ["BoltzTraP2 interpolated the bands from 299 k-points that symmetry leaves distinct, and misses further points near the edges by about 2 meV.", "Each mass is that of one parabolic band with as many electrons and the same conductivity or Seebeck coefficient. Those are of the electrons alone, and count the undoped crystal's own among them.", "The values without an axis are for grains of all orientations side by side.", "While one sign of carrier conducts, the coefficient depends on how the relaxation time changes with energy, and not on its length. The second set of values has scattering in proportion to the density of states, which in doped crystals missed measurements by more, nearly always falling short, and sometimes had the wrong sign.", "The highest power factor is sought among the dopings of 10¹⁷ to 10²¹ per cm³ that give the coefficient the carriers' own sign, and leave the Fermi level within 0.5 eV of the gap.", "Doping only moves the Fermi level in the static crystal's bands, which is crude at 10²¹ per cm³. Phonon drag and polarons are left out, and whether the crystal can be so doped or so heated isn't calculated.", "The remaining notes are on the crystal's structure and ground state.", "The ground state's two gaps alone don't show whether spin–orbit coupling has inverted the bands.", "Without spin–orbit coupling, the gap in r²SCAN+rVV10 of a compound of Pb, Bi or Po can be far wider than the real one, as it is in PbTe and Bi₂Te₃.", "With spin–orbit coupling a gap in r²SCAN+rVV10 is usually too narrow, unless the bands are inverted, so it needn't be nearer the real one than the gap without."], "caution": "Some of these results are doubtful; see the notes after them.", "structure": {"cell": {"a": 4.63, "c": 22.344}, "sites": [["Ca", "3a", 0, 0, 0], ["La", "3a", 0, 0, 0.4948], ["Bi", "3a", 0, 0, 0.7472], ["Te", "3a", 0, 0, 0.2498]], "relaxed_in": "r²SCAN+rVV10", "starting_structure": "a calculated one from the Alexandria database"}, "values": {"net_doping_per_cm3": [1e+18, 1e+19, 1e+20, 1e+21], "seebeck_coefficient_microvolt_per_K": {"300 K": [-314, -260, -99, -25], "600 K": [-121, -223, -166, -51], "900 K": [-99, -139, -198, -75]}, "seebeck_coefficient_with_scattering_by_density_of_states_microvolt_per_K": {"300 K": [-129, -207, -66, -10], "600 K": [11, -94, -117, -22], "900 K": [-9, -38, -129, -36]}, "seebeck_coefficient_by_axis_microvolt_per_K": {"a": {"300 K": [-303, -259, -100, -26], "600 K": [-110, -217, -167, -52], "900 K": [-92, -133, -198, -77]}, "c": {"300 K": [-336, -260, -99, -24], "600 K": [-142, -234, -165, -49], "900 K": [-113, -151, -197, -72]}}, "conductivity_over_relaxation_time_1e18_per_ohm_m_s": {"300 K": [0.15, 1.0, 9.7, 73], "600 K": [1.1, 1.5, 9.3, 73], "900 K": [3.2, 3.4, 9.3, 72]}, "conductivity_over_relaxation_time_by_axis_1e18_per_ohm_m_s": {"a": {"300 K": [0.15, 1.0, 9.4, 73], "600 K": [1.1, 1.5, 9.1, 72], "900 K": [3.2, 3.4, 9.2, 71]}, "c": {"300 K": [0.15, 1.1, 10, 74], "600 K": [1.1, 1.6, 9.7, 73], "900 K": [3.2, 3.4, 9.6, 72]}}, "undoped_seebeck_coefficient_microvolt_per_K": {"300 K": -120, "600 K": -103, "900 K": -94}, "undoped_seebeck_coefficient_with_scattering_by_density_of_states_microvolt_per_K": {"300 K": 93, "600 K": 24, "900 K": -6}, "undoped_seebeck_coefficient_by_axis_microvolt_per_K": {"a": {"300 K": -98, "600 K": -92, "900 K": -87}, "c": {"300 K": -167, "600 K": -125, "900 K": -108}}, "undoped_conductivity_over_relaxation_time_1e18_per_ohm_m_s": {"300 K": 0.1, "600 K": 1.1, "900 K": 3.2}, "undoped_conductivity_over_relaxation_time_by_axis_1e18_per_ohm_m_s": {"a": {"300 K": 0.11, "600 K": 1.1, "900 K": 3.2}, "c": {"300 K": 0.099, "600 K": 1.1, "900 K": 3.2}}, "undoped_carriers_of_each_sign_per_cm3": {"300 K": 5.7e+17, "600 K": 6.8e+18, "900 K": 2.1e+19}, "fermi_level_above_the_conduction_band_bottom_eV": {"300 K": [-0.07, -0.01, 0.09, 0.41], "600 K": [-0.1, -0.06, 0.07, 0.4], "900 K": [-0.11, -0.09, 0.03, 0.39]}, "conductivity_mass_in_electron_masses": {"300 K": [0.27, 0.27, 0.29, 0.38], "600 K": [0.29, 0.29, 0.3, 0.39], "900 K": [0.31, 0.31, 0.32, 0.39]}, "seebeck_mass_in_electron_masses": {"300 K": [0.75, 0.75, 0.77, 0.84], "600 K": [0.77, 0.77, 0.78, 0.86], "900 K": [0.78, 0.78, 0.79, 0.87]}, "highest_power_factor_over_relaxation_time_1e10_W_per_m_K2_s": {"300 K": 9.9, "600 K": 26, "900 K": 46}, "doping_at_that_power_factor_per_cm3": {"300 K": 6e+19, "600 K": 2e+20, "900 K": 3e+20}, "seebeck_coefficient_at_that_power_factor_microvolt_per_K": {"300 K": -131, "600 K": -136, "900 K": -131}, "gap_of_these_bands_eV": 0.14}, "ground_state": {"method": "r²SCAN+rVV10", "program": "dft", "energy_above_hull_meV_per_atom": 68, "magnetic_order": "none"}, "notes_on_the_results": {"notes": ["The bands are r²SCAN's, corrected by a fit to HSE06's own levels at 56 k-points. Near the edges the fit misses a point that is left out of it by about 4 meV, on average.", "The bands have a gap of 0.14 eV, against a gap of 0.12 eV in r²SCAN with spin–orbit coupling. A narrow gap or an overlap can change much with the method, and these results with it. HSE06 places f bands only roughly, so these results would be unreliable if the narrow f bands of La lay near a band edge, which this calculation doesn't tell.", "Within 0.3 eV of their bottom, the conduction bands have minima at the zone-boundary point k = (0, 0.5, 1) (3 valleys). Here k is in the reciprocal axes of the conventional cell. Valleys with a barrier of under 15 meV between them count as one.", "The undoped crystal's own electrons and holes change the coefficient by 10 μV/K or more up to 10¹⁸ per cm³ at 300 K, up to 10¹⁹ at 600 K and up to 10²⁰ at 900 K, and the second set's often at heavier doping and lower temperature too. Those values hang on the gap, and on giving electrons and holes the same relaxation time.", "The undoped values hang on the gap, and the coefficient above all on the assumption that electrons and holes have the same relaxation time. At 300 and 600 K the two sets disagree even in its sign, so the bands alone don't settle it."]}, "run_times": {"this_property": ["r²SCAN single point, 2 runs (4 atoms): 7 s (64 k-points) and 9 s (256 k-points) on 4 vCPUs (AMD EPYC).", "r²SCAN single point with band energies, 2 runs (4 atoms, 196 k-points): 8 s (bands at 8 k-points) and 21 s (bands at 98 k-points) on 4 vCPUs (AMD EPYC).", "r²SCAN+SOC single point with band energies, 4 runs (4 atoms, 196 k-points): from 31 s (bands at 35 k-points) to 41 s (bands at 16 k-points) on 4 vCPUs (Intel Xeon), summing to 2.4 min.", "r²SCAN+SOC single point with band energies, 3 runs (4 atoms, 196 k-points): from 17 s (bands at 45 k-points) to 24 s (bands at 102 k-points) on 16 vCPUs (Intel Xeon), summing to 60 s.", "Gaussian-process model of a hybrid's correction to the bands, 3 runs: 1 s each on 4 vCPUs (AMD EPYC), summing to 3 s.", "HSE06+SOC single point with band energies, 2 runs (4 atoms, 49 k-points, light settings): 2.5 min (bands at 28 k-points) and 3.4 min (bands at 20 k-points) on 16 vCPUs (Intel Xeon).", "BoltzTraP2, band interpolation and Boltzmann transport (4 atoms, 6 bands, 299 irreducible k-points): 10 s on 4 vCPUs (AMD EPYC).", "BoltzTraP2, band interpolation and search for valleys (4 atoms, 6 bands, 299 irreducible k-points): 9 s on 4 vCPUs (AMD EPYC).", "Together these used 2.1 vCPU-hours."]}}